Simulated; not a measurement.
{"formula": "TiO2", "space_group": "I4_1/amd", "property": "point defect", "of": {"defect": "Al on Ti's site"}, "method": {"name": "DD-RSH-CAM supercell at one k-point, with the atoms relaxed from where r²SCAN left them after a search in PBEsol, and corrected for its size, with r²SCAN's changes of energy in a larger supercell of 144 atoms", "program": "VASP 6.6.1, with our DFT code for the band gap and the permittivities, and pydefect 0.10.1 for the correction", "known_error": "Four deep acceptors' levels were 0.4 to 1.2 eV deeper than measured; those tests had no larger supercell and no relaxation in the hybrid."}, "notes": ["Charges from +3 to −1 were calculated, in a supercell of 72 atoms whose images lie 9.6 Å apart. There, at one mean-value k-point, away from Γ, VASP relaxed 19 defect structures with PBEsol, and then, with r²SCAN, the best at each charge that the defect held. A relaxation stops, often at its first step in the second functional, once it is predicted to gain under 4 meV more in the first or 8 meV in the second, and that gain is counted. One that runs out of steps may have up to 50 meV left. The size correction (after Kumagai and Oba) uses a static permittivity of 27 to 57 by axis.", "This Al has no valence electron left to give once the defect's charge is −1, so at +3 the further holes are on the host's atoms, some of which may have formed a new bond. Only the nearest neighbours are listed, so longer bonds may be left out.", "The remaining notes are on the crystal's structure and ground state.", "The gap in r²SCAN is typically 20 to 30% too narrow, by our tests."], "caution": "Some of these results are doubtful; see the notes after them.", "values": {"host_band_gap_eV": 4.65, "stable_charges": null, "transition_levels": [{"charges": "+3/+2", "above_valence_band_eV": 1.29, "below_conduction_band_eV": 3.37}, {"charges": "+2/-1", "above_valence_band_eV": null, "below_conduction_band_eV": null}]}, "structure": {"origin_choice": 2, "cell": {"a": 3.778, "c": 9.583}, "sites": [["Ti", "4a", 0, 0.75, 0.125], ["O", "8e", 0, 0.25, 0.0823]], "relaxed_in": "r²SCAN", "starting_structure": "a measured one from the Crystallography Open Database"}, "ground_state": {"method": "r²SCAN", "program": "our DFT code", "energy_above_hull_meV_per_atom": 0, "magnetic_order": "none"}, "notes_on_the_results": {"notes": ["VASP then relaxed the perfect cell and six of the defect's structures in DD-RSH-CAM, on the same lattice. The perfect cell's atoms moved by up to 0.02 Å, which gained 0.14 eV, and the defect's structures were given the same moves beforehand. The valence-band top is the perfect cell's highest level, moved by r²SCAN's step from its k-point to the true top. The gap of 4.65 eV is DD-RSH-CAM's by our DFT code on r²SCAN's structure, plus the 0.08 eV by which relaxing widened it at the cell's k-point. DD-RSH-CAM's share of exact exchange falls from 100% at short range to 17% at long range, which is the inverse of the crystal's electronic permittivity, and is half way between at 0.3 Å. Where a band edge is made of d levels whose shell isn't full, DD-RSH-CAM's gap can be far too wide: by 1 to 3 eV in the monoxides from MnO to NiO (Liu et al., 2020, J. Phys.: Condens. Matter 32, 015502). In our tests it is 0.7 eV too wide in TiO₂, whose shell is empty, and in LiCoO₂, whose cobalt has no moment, it is 6.5 eV where HSE06 gives 4.2.", "The study in r²SCAN has these doubts. The closed shell at a charge of +1 came out unstable beside a stable open one, from whose structure it wasn't started. So a lower form or spin of it may have been missed, and its energy and levels aren't settled. The hybrid started only from its structures, so a level beside a charge of +1 isn't settled here either.", "With r²SCAN, VASP also relaxed the states that are stable or nearly so in a larger supercell, of 144 atoms whose images lie 12.2 Å apart, and corrected them likewise. That changed their energies by +0.08 eV at +3, +0.08 eV at +2, +0.03 eV at +1, −0.01 eV at 0 and +0.02 eV at −1. DD-RSH-CAM wasn't run in that cell, and its energies at those charges are given the same changes.", "As the Fermi level rises through the gap, the defect's charge seems to go from +3 to +2, then −1. (+3/+2) lies 1.29 eV above the valence-band top and 3.37 eV below the conduction-band bottom. (+2/−1) isn't settled, and came out 1.76 eV above the valence-band top and 2.90 eV below the conduction-band bottom. It takes more than one electron at once (negative U), and there the charge +1 lies 0.61 eV higher and 0 lies 0.15 eV higher.", "Counting from the valence-band top, the study from r²SCAN's energies, in HSE06's gap of 3.6 eV, has (+3/+2) at 0.25 eV; (+2/−1) at 0.90 eV. That puts (+3/+2) 3.39 eV and (+2/−1) 2.74 eV below HSE06's conduction-band bottom. Not all of that study's levels are settled.", "At a charge of −1, it has 6 O at 1.92 Å, where Ti had 6 O at 1.94 to 1.97 Å. At a charge of +2, with one unpaired electron and 91% of the atoms' spin on two O, it has 5 O at 1.75 to 1.92 Å, where Ti had 6 O at 1.94 to 1.97 Å, and lies 0.5 Å off the site, and one O atom has moved 1.3 Å off its site. At a charge of +3, it has 4 O at 1.73 to 1.85 Å, where Ti had 6 O at 1.94 to 1.97 Å, and lies 0.5 Å off the site, and 2 O atoms have moved 1.3 to 1.4 Å off their sites.", "At a charge of +1 it can rearrange, but the best such structure that was found misses being stable by 0.61 eV where it comes nearest: it has 6 O at 1.81 to 1.92 Å, where Ti had 6 O at 1.94 to 1.97 Å.", "The defect's own relaxation in DD-RSH-CAM gained 1.32 eV at +3, 0.07 eV at +2, 0.11 eV at +1, 0.08 eV at 0 and 0.01 eV at −1.", "The following capture's numbers are only for information, and aren't settled, since one of its two states isn't counted as stable. At a charge of 0 the defect can capture an electron from the conduction-band bottom, which frees 3.05 eV. The atoms then move, by 2.2 amu^½ Å in mass-weighted distance, and give 1.71 eV to phonons, so the emission peaks at 1.34 eV. Of that relaxation, 0.34 eV is the correction for the cell's size, mostly for the ions' polarisation beyond it. The motion and its forces are only those within the cell. By the forces that set off that motion, the phonons' mean energy is 61 meV, and so the Huang–Rhys factor is 28. That makes the band 0.76 eV wide at half its height in the cold, and 0.84 eV at 300 K. The two states' parabolas cross 0.26 eV up, which is the classical barrier to capture without light. Any error in DD-RSH-CAM's gap passes into these energies. This capture is at the level (0/−1), 1.61 eV above the valence-band top and 3.05 eV below the conduction-band bottom. That isn't among the levels above, since the state at a charge of 0 misses being stable by 0.15 eV where it comes nearest. In that state, with one unpaired electron and 78% of the atoms' spin on one O, it has 6 O at 1.85 to 1.96 Å, where Ti had 6 O at 1.94 to 1.97 Å.", "In the study in r²SCAN, the last hole at a charge of +3 is bound hardly more deeply, if at all, than one that traps itself in the perfect crystal, which gains 0.35 eV with its self-interaction avoided. So it may belong or pass to the host, and that charge may not be stable."]}, "run_times": {"this_property": ["Our DFT code, r²SCAN DFPT permittivity and Born charges with their ground state (6 atoms, 200 k-points, further k-points of its own for the field's response): 10 s on 4 vCPUs (AMD EPYC).", "Our DFT code, RPA@r²SCAN dielectric matrix at one q-point with its ground state (6 atoms, 9 k-points, 614 empty bands, 150 eV screening cutoff): 5 s on 4 vCPUs (AMD EPYC).", "Our DFT code, DD-RSH-CAM single point (6 atoms, 147 k-points): 11 s on 16 vCPUs (AMD EPYC).", "Our DFT code, DD-RSH-CAM's screened stand-in single point with band energies (6 atoms, 147 k-points, bands at 5 k-points): 33 s on 16 vCPUs (AMD EPYC).", "Our DFT code, r²SCAN single point (6 atoms, 147 k-points): 3 s on 4 vCPUs (AMD EPYC).", "Our DFT code, HSE06 single point with band energies (6 atoms, 147 k-points, bands at 5 k-points): 23 s on 16 vCPUs (AMD EPYC).", "Our DFT code, r²SCAN single point with band energies (6 atoms, 243 k-points, bands at 4 k-points): 7 s on 4 vCPUs (AMD EPYC).", "Our DFT code, r²SCAN DFPT Γ-point phonons, permittivity and Born charges with their ground state (6 atoms, 200 k-points, further k-points of its own for the field's response): 23 s on 4 vCPUs (Intel Xeon).", "pydefect, finite-size charge corrections, 36 runs: 2 to 4 s each on 4 vCPUs, summing to 82 s.", "Its runs, timed or not, include those on the perfect crystal, and the semilocal search for the defect's structures."]}}